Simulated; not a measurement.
{"formula": "Al10Ge2O19", "space_group": "Cmc2_1", "property": "orbital make-up of the electronic states", "method": {"name": "r²SCAN, with Löwdin's projections of the states", "program": "our DFT code", "known_error": "In our tests on 61 crystals, our DFT code and VASP agreed within 0.05 eV on a centre and 1 point on a share nine times in ten, but another choice of orbitals often changes a share by 10 to 60% of itself, and typically moves a centre by 0.1 eV, or by 0.3 for an early metal's d and 0.7 for a metal's p."}, "notes": ["Our DFT code projects the states on free atoms' orbitals, made orthogonal by Löwdin's method, and our own script averages over energy, so counts and shares are approximate.", "A shell's centre is the mean energy of the middle 80% of its filled states, over all its element's atoms, and its marks are the means around their 10% and 90% points. Its count includes its share of the bonds, so a formally empty shell has one too.", "What a shell has below the lowest energy that is counted, as in the 2s bands of N, O and F, is left out, so its count can be short.", "Energies are from the valence-band top, and states are counted down to −12 eV, or −17 for Ge 4s. A shell may have gaps between its marks, so its centre is a mean and needn't be a level. Weight in a distant band can pull a mark far out, and the centre too.", "The shares of the highest filled and the lowest empty state are means over any states that are degenerate with them. Those within 0.3 eV can differ, since a flatter band nearby can outweigh that state.", "The remaining notes are on the crystal's structure and ground state.", "The gap in r²SCAN is typically 20 to 30% too narrow, by our tests."], "caution": "Some of these results are doubtful; see the notes after them.", "values": {"filled_shells": {"Al 3p": {"electrons_per_atom": 0.7, "centre_eV": -4.34, "lower_mark_eV": -6.6, "upper_mark_eV": -2.1}, "Ge 4s": {"electrons_per_atom": 0.6, "centre_eV": -9.09, "lower_mark_eV": -9.8, "upper_mark_eV": -6.8}, "Ge 4p": {"electrons_per_atom": 1.0, "centre_eV": -6.01, "lower_mark_eV": -7.4, "upper_mark_eV": -3.5}, "O 2p": {"electrons_per_atom": 5.2, "centre_eV": -3.58, "lower_mark_eV": -6.7, "upper_mark_eV": -1.1}}, "shares_within_0.3_eV_of_the_valence_band_top_percent": {"O 2p": 96, "Al 3p": 2, "the rest": 2}, "shares_within_0.3_eV_of_the_conduction_band_bottom_percent": {"Ge 4s": 26, "O 2p": 15, "Al 3p": 10, "Ge 4p": 1, "the rest": 48}, "shares_of_the_highest_filled_state_percent": {"O 2p": 97, "Al 3p": 2, "the rest": 2}, "shares_of_the_lowest_empty_state_percent": {"Ge 4s": 26, "O 2p": 13, "Al 3p": 6, "Ge 4p": 1, "the rest": 55}}, "structure": {"cell": {"a": 5.866, "b": 30.504, "c": 7.754}, "sites": [["Al", "4a", 0, 0.0236, 0], ["Al", "4a", 0, 0.0986, 0.3449], ["Al", "4a", 0, 0.2767, 0.0299], ["Al", "4a", 0, 0.3557, 0.3635], ["Al", "4a", 0, 0.4016, 0.8438], ["Al", "4a", 0, 0.4716, 0.5138], ["Al", "8b", 0.2431, 0.4411, 0.1712], ["Al", "8b", 0.2472, 0.3147, 0.6992], ["Ge", "4a", 0, 0.118, 0.9658], ["Ge", "4a", 0, 0.2552, 0.3871], ["O", "4a", 0, 0.0257, 0.6053], ["O", "4a", 0, 0.0758, 0.1267], ["O", "4a", 0, 0.0982, 0.7579], ["O", "4a", 0, 0.1535, 0.2719], ["O", "4a", 0, 0.2254, 0.139], ["O", "4a", 0, 0.282, 0.5899], ["O", "4a", 0, 0.3033, 0.2409], ["O", "4a", 0, 0.3428, 0.8011], ["O", "4a", 0, 0.4022, 0.2446], ["O", "4a", 0, 0.4275, 0.6506], ["O", "4a", 0, 0.4753, 0.0988], ["O", "8b", 0.2447, 0.1524, 0.9885], ["O", "8b", 0.2468, 0.0893, 0.4586], ["O", "8b", 0.2463, 0.2764, 0.8996], ["O", "8b", 0.249, 0.468, 0.3876]], "relaxed_in": "r²SCAN", "starting_structure": "a calculated one from the Materials Project"}, "ground_state": {"method": "r²SCAN", "program": "our DFT code", "energy_above_hull_meV_per_atom": 67, "magnetic_order": "none"}, "notes_on_the_results": {"notes": ["The rest of the states lies in shells that aren't named, such as most elements' outer s, or in no orbital, as between the atoms. At the conduction-band bottom it is so large that the named shells are a poor description."]}, "run_times": {"this_property": ["Our DFT code, r²SCAN single point with density of states (62 atoms, 100 k-points, 700-point k-mesh for the density of states): 9.9 min on 16 vCPUs (AMD EPYC)."]}}